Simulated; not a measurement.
{"formula": "CaCuAu3", "space_group": "I4mm", "property": "orbital make-up of the electronic states", "method": {"name": "r²SCAN, with Löwdin's projections of the states", "program": "our DFT code", "known_error": "In our tests on 61 crystals, our DFT code and VASP agreed within 0.05 eV on a centre and 1 point on a share nine times in ten, but another choice of orbitals often changes a share by 10 to 60% of itself, and typically moves a centre by 0.1 eV, or by 0.3 for an early metal's d and 0.7 for a metal's p."}, "notes": ["Our DFT code projects the states on free atoms' orbitals, made orthogonal by Löwdin's method, and our own script averages over energy, so counts and shares are approximate.", "A shell's centre is the mean energy of the middle 80% of its filled states, over all its element's atoms, and its marks are the means around their 10% and 90% points. Its count includes its share of the bonds, so a formally empty shell has one too.", "Energies are from the Fermi level, and states are counted down to −12 eV. A shell may have gaps between its marks, so its centre is a mean and needn't be a level. Weight in a distant band can pull a mark far out, and the centre too.", "Densities of states are of both spins, and are converged to about 5%, except beside narrow peaks and in dips. Those at the Fermi level are averaged over about 0.1 eV, so beside a steep edge they take in its tail.", "The empty d shell of Ca is projected on for the shares, and not for the counts.", "The d shell of Ca is wide enough to take in part of the neighbours' states, so its weight at the Fermi level can be too high.", "These states are calculated without spin–orbit coupling, which would split Au 5d."], "caution": "Some of these results are doubtful; see the notes after them.", "structure": {"cell": {"a": 4.088, "c": 11.903}, "sites": [["Ca", "2a", 0, 0, 0], ["Cu", "2a", 0, 0, 0.4013], ["Au", "2a", 0, 0, 0.6063], ["Au", "4b", 0, 0.5, 0.2716]], "relaxed_in": "r²SCAN", "starting_structure": "a calculated one from the Alexandria database"}, "values": {"filled_shells": {"Cu 3d": {"electrons_per_atom": 9.8, "centre_eV": -2.83, "lower_mark_eV": -4.7, "upper_mark_eV": -2.1}, "Au 5d": {"electrons_per_atom": 9.8, "centre_eV": -4.73, "lower_mark_eV": -6.2, "upper_mark_eV": -2.8}}, "states_at_the_fermi_level_per_eV_per_atom": 0.4, "mean_states_per_eV_per_atom_in_ranges_from_the_fermi_level": {"−1.5 to 0 eV": 0.23, "−0.3 to 0 eV": 0.24, "0 to 0.3 eV": 0.54, "0 to 1.5 eV": 0.43}, "shares_at_the_fermi_level_percent": {"Ca 3d": 21, "Au 5d": 14, "Cu 3d": 5, "the rest": 61}, "states_at_the_fermi_level_per_eV_per_atom_of_its_element": {"Ca 3d": 0.41, "Cu 3d": 0.093, "Au 5d": 0.094}}, "ground_state": {"method": "r²SCAN", "program": "our DFT code", "energy_above_hull_meV_per_atom": 91, "magnetic_order": "none"}, "notes_on_the_results": {"notes": ["Within 1.5 eV of the Fermi level the density of states, per eV and atom and averaged over about 0.1 eV, is highest (0.57) at +0.20 eV. Within 1.5 eV of the Fermi level it is lowest (0.16) at −0.35 eV.", "The rest of the states lies in shells that aren't named, such as most elements' outer s, or in no orbital, as between the atoms. At the Fermi level it is so large that the named shells are a poor description. Most metals' empty p shells aren't projected on, so their neighbours' counts and shares take in part of that weight."]}, "run_times": {"this_property": ["Our DFT code, r²SCAN single point with density of states, 2 runs (5 atoms, 9×9×9 k-mesh, 17×17×17 k-mesh for the density of states): 92 to 94 s each on 4 vCPUs (Intel Xeon).", "Of these, the runs added for the analysis of the shells (methods run: r²SCAN) used 6.3 vCPU-minutes.", "Of these, the runs added for the analysis of the Fermi level (methods run: r²SCAN) used 6.1 vCPU-minutes.", "A calculation may also rest on runs that weren't added for it."]}}